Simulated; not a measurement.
{"formula": "BaYGe4N7", "space_group": "P6_3mc", "property": "quasiparticle band gap", "method": {"name": "G₀W₀ from r²SCAN, without phonons or spin–orbit coupling, but for the values that name the coupling", "program": "dft", "known_error": "In our tests on 44 semiconductors without heavy atoms, none an oxide, G₀W₀ from r²SCAN missed the measured band gap by 0.15 eV on average, and was more often too wide."}, "notes": ["For the gap with spin–orbit coupling, each band edge is moved as the coupling moves it in r²SCAN.", "Excitons absorb light below this gap: by some tens of meV in a covalent semiconductor, by up to several tenths of an eV in an oxide, and by 1 to 4 eV where molecular ions or separate groups, such as NO₂⁻ or VO₄³⁻, hold them.", "The DFT code gives the quasiparticle levels, and our own scripts extrapolate them in plane waves and k-points and interpolate them onto a denser mesh of k-points."], "caution": "Some of these results are doubtful; see the notes after them.", "structure": {"cell": {"a": 6.288, "c": 10.272}, "sites": [["Ba", "2b", "1/3", "2/3", 0], ["Y", "2b", "1/3", "2/3", 0.3724], ["Ge", "2a", 0, 0, 0.448], ["Ge", "6c", 0.1734, 0.8266, 0.6828], ["N", "2a", 0, 0, 0.2563], ["N", "6c", 0.1581, 0.8419, 0.5053], ["N", "6c", 0.4933, 0.5067, 0.7398]], "relaxed_in": "r²SCAN", "starting_structure": "a guess, made by putting other elements into another crystal's structure, and relaxing or resizing it with learned potentials"}, "values": {"band_gap_eV": 3.07, "gap_type": "direct, or nearly so", "valence_top_at": "Γ", "conduction_bottom_at": "Γ", "least_direct_gap_eV": 3.07, "numerical_error_eV": 0.06, "quasiparticle_weight_at_valence_top": 0.77, "quasiparticle_weight_at_conduction_bottom": 0.82, "gap_between_the_same_states_in_r²SCAN_eV": 1.98, "gap_between_the_same_states_with_bare_exchange_eV": 9.9, "band_gap_with_spin_orbit_eV": 3.07, "least_direct_gap_with_spin_orbit_eV": 3.07}, "ground_state": {"method": "r²SCAN", "program": "dft", "energy_above_hull_meV_per_atom": 0, "band_gap_eV": 1.98, "magnetic_order": "none"}, "notes_on_the_results": {"notes": ["Those differ slightly, which adds to the error of any difference between the runs, and can by itself fail a check.", "Other k-points, in another valley or along a flat band, lie so near an edge in energy that whether the gap is direct is too close to tell. Taken at face value, the valence band is 0.02 eV lower at M than at Γ.", "On 24 k-points, with the screening and the empty bands cut off at 100 eV, G₀W₀'s gap is an unconverged 2.94 eV. Extrapolating the mesh, from 8 and 24 points, changes that by +0.02 eV. Extrapolating the basis, by runs with harder PAW files and cutoffs of up to 260 eV on a coarser mesh, and by a remainder that is fitted to higher cutoffs in small cells, changes it by +0.11 eV. The numerical error is about ±0.06 eV, mostly from the basis.", "Spin–orbit coupling changes r²SCAN's gap by under 0.02 eV."]}, "run_times": {"this_property": ["G₀W₀@r²SCAN quasiparticle energies with their ground state, 2 runs (26 atoms, 911 bands, 100 eV screening cutoff): 24 s (4 k-points) and 46 s (2×2×2 k-mesh) on 4 vCPUs (Intel Xeon).", "G₀W₀@r²SCAN quasiparticle energies with their ground state (26 atoms, 24 k-points, 911 bands, 100 eV screening cutoff): 49 s on 16 vCPUs (AMD EPYC).", "G₀W₀@r²SCAN quasiparticle energies with their ground state (26 atoms, 4 k-points, 971 bands, 105 eV screening cutoff): 15 min on 4 vCPUs (Intel Xeon).", "G₀W₀@r²SCAN quasiparticle energies with their ground state, 2 runs (26 atoms, 4 k-points): 3.4 min (1,805 bands, 165 eV screening cutoff) and 18 min (3,460 bands, 260 eV screening cutoff) on 16 vCPUs.", "r²SCAN single point with band energies (26 atoms, 48 k-points, bands at 4 k-points): 20 s on 4 vCPUs (Intel Xeon).", "r²SCAN+SOC single point with band energies (26 atoms, 48 k-points, with a search for the band edges over many further k-points): 26 s on 16 vCPUs (AMD EPYC).", "Together these used 7.3 vCPU-hours."]}}